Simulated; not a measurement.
{"formula": "C16H18CuN4O12", "space_group": "P-1", "property": "magnetic ground state among collinear orders", "method": {"name": "r²SCAN+rVV10", "program": "dft", "known_error": "On insulators without a U in our tests, it told rightly whether a magnet has a net moment or is an antiferromagnet in 124 of 135, missed measured ordered moments by 0.4 μB on average, and gave an order to 9 of 22 that really have none. Its competing phases and elements may have used any of our builds. Put on one zero, their energies agreed within 0.13 meV per atom in nine of ten, but about one magnetic run in fifty ended in another state."}, "notes": ["The moments are spins alone, and a site's is that within a sphere whose radius is about 0.4 of its atom's shortest bond.", "A label such as O1 counts that element's sites, in the structure's order.", "r²SCAN binds monovalent Cu in oxides too weakly against divalent Cu and the metal, by about 0.1 eV for each Cu atom in our test against measurement. So it makes Cu₂O unstable against CuO and Cu, though the real one is stable.", "Without a U, the gap in r²SCAN+rVV10 of a compound with moments on an open d shell can be several times too narrow."], "caution": "Some of these results are doubtful; see the notes after them.", "structure": {"cell": {"a": 6.648, "b": 6.611, "c": 10.76, "alpha": 77.11, "beta": 75.33, "gamma": 82.01}, "sites": [["N", "2i", 0.3276, 0.3559, 0.1215], ["N", "2i", 0.4271, 0.7881, 0.4619], ["H", "2i", 0.0776, 0.4108, 0.8529], ["H", "2i", 0.0892, 0.3482, 0.499], ["H", "2i", 0.1528, 0.8213, 0.6009], ["H", "2i", 0.2407, 0.3872, 0.052], ["H", "2i", 0.2925, 0.2902, 0.8776], ["H", "2i", 0.2928, 0.2362, 0.6737], ["H", "2i", 0.3278, 0.7056, 0.7865], ["H", "2i", 0.3409, 0.8393, 0.3893], ["H", "2i", 0.471, 0.2789, 0.0972], ["Cu", "1a", 0, 0, 0], ["C", "2i", 0.1085, 0.9532, 0.2307], ["C", "2i", 0.2401, 0.3967, 0.2395], ["C", "2i", 0.2567, 0.3174, 0.473], ["C", "2i", 0.2996, 0.8594, 0.1391], ["C", "2i", 0.3187, 0.7757, 0.5862], ["C", "2i", 0.3643, 0.3325, 0.3424], ["C", "2i", 0.3653, 0.2562, 0.5703], ["C", "2i", 0.4203, 0.7138, 0.6874], ["O", "2i", 0.0469, 0.9731, 0.8189], ["O", "2i", 0.0612, 0.4838, 0.2688], ["O", "2i", 0.117, 0.9526, 0.3448], ["O", "2i", 0.1488, 0.3327, 0.9208], ["O", "2i", 0.2795, 0.8639, 0.0241], ["O", "2i", 0.4536, 0.7866, 0.1851]], "relaxed_in": "r²SCAN+rVV10", "starting_structure": "a measured one from the Crystallography Open Database"}, "values": {"magnetic_order": "ferromagnetic", "kind_of_order_is_decided_in_this_method": false, "net_moment_μB_per_formula_unit": 1.0, "magnetisation_T": 0.026, "site_moments_μB": {"Cu": 0.7, "O1": 0.05, "O5": 0.05}}, "ground_state": {"method": "r²SCAN+rVV10", "program": "dft", "energy_above_hull_meV_per_atom": 159}, "notes_on_the_results": {"notes": ["The lowest orders that were compared lie within 1 meV per magnetic atom of each other, so in this method the crystal would order only below about 10 K, if at all, unless other pairs of spins couple more strongly.", "Its volume ends 7% smaller than in the measured structure from which it began. The calculation leaves out thermal and zero-point expansion.", "The magnetic order is undecided, since the lowest states are too close to rank with confidence. One of them has opposed spins and no net moment, and the values are for another.", "This is the lowest state found from nine collinear starts. With the full k-points, and relaxed only where that promised a gain, the best other state, in which the share of Cu–Cu pairs that are opposed is all at 6.61 Å, none at 6.65 Å and all at 10.76 Å, lies within 0.1 meV per Cu of it."]}}